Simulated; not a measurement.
{"formula": "Tm6CoBi2", "space_group": "P-62m", "property": "relaxed structure and formation energy", "method": {"name": "r²SCAN+rVV10", "program": "our DFT code", "known_error": "On compounds with a large volume per atom in our tests, it missed measured formation enthalpies by 0.06 eV per atom and volumes by 1.7% on average. Its competing phases and elements may have used one too. Put on one zero, their energies agreed within 0.13 meV per atom in nine of ten, but about one magnetic run in fifty ended in another state."}, "notes": ["A learned potential took the relaxation's first steps, and DFT finished it. No distortion of lower symmetry was looked for, except any that an order of spins or orbitals brings, so the crystal may be unstable against one.", "The values with spin–orbit coupling rest on a further run, with no atom moved and the spins started along c. All the others leave it out. In our tests on six compounds, our DFT code and VASP differed by 0.01 eV per atom on average in the coupling's effect on the formation energy. The coupling's change in the states at the Fermi level is from a coarse mesh of k-points, which in our tests left it up to 0.06 per eV per atom off.", "The hull is built from a list of measured and predicted phases of these elements, in the same method. Most of those were relaxed by a learned potential and then loosely by DFT, which in a few left the potential's cell as it was.", "The states at the Fermi level are averaged over about 0.1 eV.", "A label such as Tm1 counts that element's sites, in the structure's order.", "Our list of phases has no other structure of this formula, so none was compared.", "Tm is calculated as trivalent, with its 4f electrons held in the core, so their moment and levels are left out. Its PAW file is pslibrary's, regenerated with an added f projector that was set by agreement with VASP.", "Its values with spin–orbit coupling are our DFT code's without it, plus the changes that VASP finds in r²SCAN, since our DFT code can't add it with our PAW files that hold 4f electrons in the core.", "r²SCAN+rVV10 can give a metal moments that are too large, or that the real one lacks, and can choose the wrong order."], "values": {"formation_energy_eV_per_atom": -0.541, "energy_above_hull_meV_per_atom": 8, "band_gap_eV": 0.0, "states_at_fermi_level_per_eV_per_atom": 0.47, "unenhanced_sommerfeld_coefficient_mJ_per_K2_per_mol_of_atoms": 1.1, "density_g_per_cm3": 10.6, "volume_Å3_per_atom": 25.94, "magnetic_order_without_4f_moments": "ferromagnetic", "kind_of_order_is_decided_in_this_method": true, "net_moment_without_4f_moments_μB_per_formula_unit": 3.14, "formation_energy_with_spin_orbit_eV_per_atom": -0.525, "band_gap_with_spin_orbit_eV": 0.0, "states_at_fermi_level_with_spin_orbit_per_eV_per_atom": 0.49, "dimensions_of_bonding": 3, "is_polar": false, "nearest_neighbours_Å": {"Tm–Co": 2.79, "Tm–Bi": 3.2}, "neighbours": {"Tm1": "1 Co at 3.18 Å, 4 Bi at 3.23 Å and 6 Tm (4 at 3.44 and 2 at 3.67 Å)", "Tm2": "2 Co at 2.79 Å (94° apart), 2 Bi at 3.20 Å and 8 Tm (2 at 3.30, 4 at 3.44 and 2 at 3.67 Å)", "Co": "9 Tm (6 at 2.79 and 3 at 3.18 Å) [tricapped trigonal prism]", "Bi": "9 Tm (3 at 3.20 and 6 at 3.23 Å)"}, "lowest_mixture_of_other_formulas": [{"formula": "Tm5CoBi2", "space_group": "Pnma", "share_of_atoms": 0.889, "formation_energy_eV_per_atom": -0.618, "structure_is_by_analogy": true}, {"formula": "Tm", "share_of_atoms": 0.111}], "energy_above_that_mixture_meV_per_atom": 8}, "structure": {"cell": {"a": 8.149, "c": 4.06}, "sites": [["Tm", "3f", 0.3906, 0, 0], ["Tm", "3g", 0.766, 0, 0.5], ["Co", "1a", 0, 0, 0], ["Bi", "2d", "1/3", "2/3", 0.5]], "relaxed_in": "r²SCAN+rVV10", "before_relaxation": {"source": "a calculated one from the Materials Project", "space_group": "P-62m", "cell": {"a": 8.205, "c": 4.086}, "sites": [["Tm", "3f", 0.3902, 0, 0], ["Tm", "3g", 0.7665, 0, 0.5], ["Co", "1a", 0, 0, 0], ["Bi", "2d", "1/3", "2/3", 0.5]]}}, "notes_on_the_results": {"notes": ["The formation energy is relative to hcp Tm (with weak ferromagnetic 5d moments in r²SCAN+rVV10; another order or stacking of that metal may lie slightly lower), ferromagnetic fcc Co (lower in r²SCAN+rVV10 than its usual form) and rhombohedral Bi.", "The relaxed crystal is itself among the listed phases, one from the Materials Project, and the Materials Project or the COD lists a sample in its space group.", "Formation energies here have false steps from one lanthanide to the next. The energy above the hull mostly cancels these steps. r²SCAN puts the magnetic metals Cr, Fe and Co too low in energy beside many of their compounds, so one that has been made can seem unstable, most of all where that element is among its competing phases. In our tests, the formation energies of CoSb, Co₂P, Zr₂Co, HfCo₂, FeGe, FeSi and Cr₃Si lay about 0.1 to 0.2 eV per atom above measured ones, but those of Pt's alloys with Cr or Fe (CrPt₃, FePt, FePt₃ and Fe₃Pt) lay about as far below. These calculations overstate the lanthanides' contraction. In our r²SCAN tests against measured cells, insulators' volumes were typically 2% too large with Pr or Nd and 1 to 2% too small with Dy to Tm, against 0.5% too large with Y, La or Lu.", "Its lanthanide's own metal may have a lower magnetic order or stacking than we have counted, which could raise the energy above the hull slightly."]}, "run_times": {"relaxation_and_ground_state": ["Our DFT code, r²SCAN+rVV10 single point, 3 runs (9 atoms): from 18 s (250 k-points, light settings) to 44 s (250 k-points, spin-polarised, light settings) on 4 vCPUs (AMD EPYC), summing to 97 s.", "Our DFT code, r²SCAN+rVV10 single point, 8 runs (spin-polarised): from 22 s (9 atoms, 480 k-points, light settings) to 5.2 min (36 atoms, 120 k-points, light settings) on 16 vCPUs (AMD EPYC), summing to 11 min.", "Our DFT code, r²SCAN+rVV10 relaxation, 2 runs (spin-polarised): 36 s (9 atoms, 225 k-points, 6 steps) and 2.2 min (18 atoms, 84 k-points, 9 steps) on 16 vCPUs (AMD EPYC).", "Our DFT code, r²SCAN+rVV10 single point with band energies (9 atoms, 432 k-points, bands at 98 k-points, spin-polarised): 53 s on 16 vCPUs (AMD EPYC)."]}}